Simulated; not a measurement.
{"formula": "HgCN2", "space_group": "P2_1/c", "property": "infrared spectrum", "method": {"name": "r²SCAN+rVV10, from the harmonic vibrations at Γ and the Born charges, with the response to a field in r²SCAN", "program": "dft", "known_error": "In our tests of r²SCAN on 200 measured infrared and Raman lines of 41 crystals, half of the frequencies were within 1.6% and nine in ten within 7%, soft ones worst, but no intensity was compared with a measurement."}, "notes": ["By symmetry, the optical modes are 12Ag + 12Bg, seen in Raman spectra alone; and 11Au + 10Bu, seen in infrared spectra alone.", "The lines are at their harmonic, transverse frequencies. Stability away from Γ wasn't calculated. Only some are described one by one, mostly the strongest. Intensities are areas, averaged over directions and for a mole of the formula as it's written. A relative one has the largest as 100, and is null where symmetry forbids the line. Brackets give the direction of the field that is absorbed. Only the main shares of the kinetic energy are given. A line with no motion named may still stretch bonds.", "The values leave out spin–orbit coupling.", "The remaining notes are on the crystal's structure and ground state.", "The gap in r²SCAN+rVV10 is typically 20 to 30% too narrow, by our tests."], "caution": "The crystal's structure or ground state is in some doubt; see the notes after the results.", "structure": {"cell": {"a": 5.488, "b": 6.997, "c": 6.724, "beta": 111.48}, "sites": [["Hg", "4e", 0.0075, 0.1138, 0.2557], ["C", "4e", 0.434, 0.6386, 0.7753], ["N", "4e", 0.1835, 0.6385, 0.7086], ["N", "4e", 0.3344, 0.1365, 0.6702]], "relaxed_in": "r²SCAN+rVV10", "starting_structure": "a calculated one from the Materials Project"}, "values": {"infrared_active_lines": 21, "strongest_line_cm-1": 2101, "its_intensity_km_per_mol": 3255, "total_intensity_km_per_mol": 4092, "highest_polar_longitudinal_frequency_cm-1": 2204, "lines": [{"frequency_cm-1": 32, "symmetry": "Bg", "relative_intensity": null, "raman_active": true, "kinetic_energy": "Hg 84%"}, {"frequency_cm-1": 93, "symmetry": "Bu (⊥ b)", "relative_intensity": 3, "raman_active": false, "kinetic_energy": "N 63%, C 22%", "motion": "shifts CN₂ groups"}, {"frequency_cm-1": 189, "symmetry": "Bu (⊥ b)", "relative_intensity": 3, "raman_active": false, "kinetic_energy": "N 86%", "motion": "turns CN₂ groups"}, {"frequency_cm-1": 333, "symmetry": "Bu (⊥ b)", "relative_intensity": 4, "raman_active": false, "kinetic_energy": "N 57%, Hg 25%, C 18%", "motion": "shifts CN₂ groups"}, {"frequency_cm-1": 1241, "symmetry": "Bu (⊥ b)", "relative_intensity": 8, "raman_active": false, "kinetic_energy": "N 96%", "motion": "stretches C–N"}, {"frequency_cm-1": 2101, "symmetry": "Bu (⊥ b)", "relative_intensity": 100, "raman_active": false, "kinetic_energy": "C 68%, N 32%", "motion": "stretches C–N antisymmetrically"}], "all_absorbing_lines_cm-1": [54, 57, 93, 126, 130, 151, 170, 189, 190, 289, 333, 429, 468, 576, 580, 704, 744, 1232, 1241, 2089, 2101], "their_relative_intensities": [0, 0, 3, 0, 0, 2, 1, 3, 0, 0, 4, 0, 1, 1, 0, 0, 2, 0, 8, 0, 100]}, "ground_state": {"method": "r²SCAN+rVV10", "program": "dft", "energy_above_hull_meV_per_atom": 439, "magnetic_order": "none"}, "notes_on_the_results": {"notes": ["The Born charges, as means over directions and each element's atoms, are 2.35 for Hg, 1.39 for C and −1.87 for N.", "The remaining notes are on the crystal's structure and ground state.", "Another structure of this formula, one from the Materials Project in space group Pbca, lies 29 meV per atom below the crystal."]}, "run_times": {"this_property": ["r²SCAN+rVV10 finite-difference Γ-point phonons with their ground state (16 atoms, 72 k-points): 4.7 min on 16 vCPUs (AMD EPYC).", "r²SCAN DFPT permittivity and Born charges with their ground state (16 atoms, 72 k-points, 360-point k-mesh for the field's response in a reduced basis): 3.8 min on 16 vCPUs (Intel Xeon).", "Together these used 2.3 vCPU-hours."]}}